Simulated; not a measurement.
{"formula": "K3UBr6", "space_group": "P2_1/c", "property": "relaxed structure and formation energy", "method": {"name": "r²SCAN+U (U = 1 eV on uranium)", "program": "dft", "known_error": "On oxides and halides of Ce and uranium in our tests, it missed measured formation enthalpies by 0.04 eV per atom on average."}, "notes": ["A learned potential took the relaxation's first steps, and DFT finished it. No distortion of lower symmetry was looked for, except any that an order of spins or orbitals brings, so the crystal may be unstable against one.", "The values with spin–orbit coupling rest on a further run, with no atom moved and the spins started along c. All the others leave it out.", "The hull is built from a list of measured and predicted phases of these elements, in the same method. Most of those were relaxed by a learned potential and then loosely by DFT, which in a few left the potential's cell as it was.", "The energies of the metals with a U, and of O₂, F₂ and Cl₂, each have a shift that is fitted to measured formation enthalpies.", "A label such as K1 counts that element's sites, in the structure's order.", "The formation energy is relative to bcc K, uranium's fitted energy and solid Br₂.", "Our list of phases has no other structure of this formula, so none was compared.", "The moments on uranium are the spins alone, without the orbital moment, which opposes the spin and is usually as large or larger. The real moments on uranium, and their order, may be quite different, or they may vanish.", "Uranium has no stable isotope, so this crystal is radioactive.", "The formation energy isn't corrected for spin–orbit coupling.", "In our tests on UO₂, CeO₂ and CeF₃, the gap in r²SCAN+U was about 1 to 3 eV too narrow (against the measured gaps in Chen and Kaltsoyannis, J. Phys. Chem. C 126, 11426, 2022; Lukens et al., Chemical Science, 2023; and Itoh et al., Journal of Luminescence, 2009).", "With spin–orbit coupling a gap in r²SCAN+U is usually too narrow, so it needn't be nearer the real one than the gap without.", "r²SCAN+U can choose the wrong magnetic order, or give one to a crystal that really has none."], "caution": "Some of these results are doubtful; see the notes after them.", "values": {"formation_energy_eV_per_atom": -1.932, "energy_above_hull_meV_per_atom": 21, "band_gap_eV": 2.65, "gap_is_direct": true, "least_direct_gap_eV": 2.65, "density_g_per_cm3": 3.69, "volume_Å3_per_atom": 37.58, "magnetic_order": "ferromagnetic", "kind_of_order_is_decided_in_this_method": false, "net_moment_μB_per_formula_unit": 3.0, "band_gap_with_spin_orbit_eV": 2.43, "dimensions_of_bonding": 3, "is_polar": false, "nearest_neighbours_Å": {"U–Br": 2.92, "K–Br": 3.2}, "neighbours": {"K1": "6 Br (2 at 3.20 and 4 at 3.26 Å) [KBr₆ octahedron, angles 83 to 97°]", "K2": "7 Br at 3.30 to 3.87 Å [1 more Br at 4.35 Å]", "U": "6 Br (2 at 2.92, 2 at 2.93 and 2 at 2.94 Å) [UBr₆ octahedron]", "Br1": "1 U at 2.92 Å and 4 K at 3.20 to 3.87 Å", "Br2": "1 U at 2.94 Å and 3 K (1 at 3.26, 1 at 3.37 and 1 at 3.48 Å)", "Br3": "1 U at 2.93 Å and 3 K (1 at 3.26, 1 at 3.30 and 1 at 3.31 Å)"}, "lowest_mixture_of_other_formulas": [{"formula": "K2UBr5", "space_group": "Pnma", "share_of_atoms": 0.8, "formation_energy_eV_per_atom": -1.945, "structure_is_from": "the Materials Project"}, {"formula": "KBr", "space_group": "Fm-3m", "share_of_atoms": 0.2, "formation_energy_eV_per_atom": -1.988, "structure_is_from": "the Materials Project"}], "energy_above_that_mixture_meV_per_atom": 21}, "structure": {"cell": {"a": 7.808, "b": 8.488, "c": 13.52, "beta": 122.99}, "sites": [["K", "2a", 0, 0, 0], ["K", "4e", 0.2063, 0.0858, 0.7409], ["U", "2d", 0.5, 0, 0.5], ["Br", "4e", 0.1356, 0.1772, 0.44], ["Br", "4e", 0.2538, 0.7109, 0.4198], ["Br", "4e", 0.4053, 0.062, 0.2623]], "relaxed_in": "r²SCAN+U (U = 1 eV on uranium)", "before_relaxation": {"source": "a calculated one from the Alexandria database", "space_group": "P2_1/c", "cell": {"a": 7.938, "b": 8.511, "c": 13.848, "beta": 123.7}, "sites": [["K", "2a", 0, 0, 0], ["K", "4e", 0.211, 0.0805, 0.743], ["U", "2d", 0.5, 0, 0.5], ["Br", "4e", 0.1421, 0.1801, 0.4382], ["Br", "4e", 0.2522, 0.7146, 0.4211], ["Br", "4e", 0.4045, 0.0596, 0.2667]]}}, "notes_on_the_results": {"notes": ["The magnetic order is undecided, since the lowest states are too close to rank with confidence. The spins lie 7.8 Å or more apart and hardly couple, so they would be paramagnetic at all but the lowest temperatures.", "Occupations of the f shells' natural orbitals, out of 1 for each spin, with U = 1 eV on uranium: U, majority 1.00 × 3, 0.04 × 3, 0.00 and minority 0.03 × 3, 0.01 × 3, 0.00. These 5f orbitals are found without spin–orbit coupling, which would mix them, so the real states are combinations of them.", "The electrons with a U may settle in several states, and this is the lowest that a search found in this cell.", "The band gap is direct, at the zone-boundary point k = (0.5, 0, 0). Both edges of the gap belong to the majority spin. Here k is in the reciprocal axes of the conventional cell."]}, "run_times": {"relaxation_and_ground_state": ["The learned potential PET-OMat, first guess at the structure, which DFT may not use (20 atoms): 8 s on 4 vCPUs (Intel Xeon).", "r²SCAN+U single point, 9 runs (spin-polarised): from 9 s (20 atoms, 16 k-points, light settings) to 1.7 min (20 atoms, 18 k-points) on 16 vCPUs, summing to 4.8 min.", "r²SCAN+U single point, 4 runs (20 atoms, light settings): from 19 s (12 k-points) to 63 s (12 k-points, spin-polarised) on 4 vCPUs (Intel Xeon), summing to 2.9 min.", "r²SCAN+U search for the lowest filling of the orbitals, 2 runs (20 atoms, 4 k-points, spin-polarised, light settings): 64 to 66 s each on 4 vCPUs (Intel Xeon).", "r²SCAN+U relaxation, 5 runs (spin-polarised): from 2.1 min (20 atoms, 72 k-points, 2 steps) to 34 min (40 atoms, 36 k-points, 2 steps) on 16 vCPUs, summing to 46 min.", "r²SCAN+U single point with band energies, 3 runs (20 atoms, spin-polarised): from 23 s (12 k-points, bands at 15 k-points) to 1.9 min (72 k-points, bands at 55 k-points) on 16 vCPUs, summing to 3.1 min.", "r²SCAN+U+SOC single point with band energies, 2 runs (20 atoms, 12 k-points): 2.1 min (bands at 15 k-points) and 17 min (with a search for the band edges over many further k-points) on 16 vCPUs (AMD EPYC).", "Together these used 20 vCPU-hours."]}}